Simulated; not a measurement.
{"formula": "MgCoGe", "space_group": "P4/nmm", "property": "magnetocrystalline anisotropy and orbital moments", "method": {"name": "r²SCAN with spin–orbit coupling, in the projected form, by second variation, summed by tetrahedra", "program": "dft", "known_error": "On 20 ferromagnetic metals in our tests, given their measured structures and orders, it had the measured easy direction for 16 and the anisotropy constant within a factor of two for 10, but another order can reverse its sign. r²SCAN has no unique form for spins that can tilt. On 60 random magnets with small cells, in the DFT code but with smearing, older PAW data and coarser k-meshes, the spin–orbit part in its multicollinear form, which we trust less, differed from the projected form's by a median of 21%, and had the other sign for 6. In the projected form, second variation came within 10% of self-consistent runs for 56 of the 58 of those that had both."}, "notes": ["In the calculated order, spins are opposed in all of the Co–Co pairs at 2.73 Å and in none at 3.86 Å. The real crystal's pattern can be another.", "The anisotropy is for 0 K, and includes the dipolar energy. We haven't tested the orbital moments against measurements."], "caution": "The crystal's structure or ground state is in some doubt; see the notes after the results.", "structure": {"origin_choice": 2, "cell": {"a": 3.857, "c": 6.113}, "sites": [["Mg", "2c", 0.25, 0.25, 0.3185], ["Co", "2a", 0.75, 0.25, 0], ["Ge", "2c", 0.25, 0.25, 0.7758]], "relaxed_in": "r²SCAN", "starting_structure": "a calculated one from the Materials Project"}, "values": {"anisotropy_constant_MJ_per_m3": -0.0092, "anisotropy_energy_meV_per_magnetic_atom": -0.0026, "easy_plane_at_right_angles_to": "c", "direction_is_clear_of_the_k_point_error": false, "orbital_moments_μB": {"spins along c": {"Co": 0.031}, "spins along a": {"Co": 0.028}}}, "ground_state": {"method": "r²SCAN", "program": "dft", "energy_above_hull_meV_per_atom": 0, "magnetic_order": "antiferromagnetic", "kind_of_order_is_decided_in_this_method": false}, "notes_on_the_results": {"notes": ["Spin–orbit coupling is added to the collinear state by second variation. In r²SCAN the spin moments within atomic spheres are Co ±0.47 μB.", "The spins come out lying in the plane at right angles to c. Along c they cost 0.0026 meV per magnetic atom more, so K = −0.0092 MJ/m³, to within about 0.0233 from the k-points and how they are summed. K is too near its error, so which direction is easier isn't settled.", "In meV per magnetic atom, the energy along a less that along c is made of −0.0038 from spin–orbit coupling in second variation with smearing, +0.0002 from removing the smearing and +0.0010 from the dipolar fields between the atoms (without a sample's shape). Half the change in each element's spin–orbit energy is Mg +0.0000, Co −0.0004, Ge −0.0039. That splits what two elements cause together equally between them, and would add up to the first part if second order were exact.", "Orbital moments are means over a site's atoms, projected on orthogonalised (Löwdin) atomic orbitals, in second variation, and positive where parallel to the atom's spin.", "The dipolar part is summed over the spin density of the run without spin–orbit coupling. It leaves out each atom's field on itself, taking an atom to be all the points that lie nearest to it. With touching spheres as the atoms, it would be +0.0008 meV per magnetic atom, in place of +0.0010.", "In its projected form, r²SCAN sees the spin density only along the direction that is being tested, so a tilt of the spins away from that direction has no exchange field.", "The moments in this calculation differ from the ground state's by up to 0.11 μB, so it may be in another electronic state, with another anisotropy.", "The finest k-mesh has 11,664 points. The directions' energies are summed on it by tetrahedra, which have no smearing but converge more slowly with the k-mesh. The density, the spin and orbital moments and the elements' shares have a Gaussian smearing of 0.1 eV. The PAW data and the cutoff, of 561 eV, are the defaults of the DFT code.", "The remaining notes are on the crystal's structure and ground state.", "An estimate puts this formula's other structure higher. It rests on a stored DFT result in the DFT code's r²SCAN+rVV10, shifted by a fit to the scale of the DFT code's r²SCAN. Only the shift depends on a structure that a learned potential relaxed.", "The magnetic order is undecided, since the lowest states are too close to rank with confidence. DFT often gives a metal weak moments that the real one lacks, so this one's may not be real."]}, "run_times": {"this_property": ["r²SCAN single point (6 atoms, 432 k-points, spin-polarised): 32 s on 4 vCPUs (Intel Xeon).", "NumPy and SciPy, dipolar sum over the spin density: 4 s on 4 vCPUs (Intel Xeon).", "r²SCAN single point with force-theorem magnetic anisotropy, continued from the converged state, 2 runs (6 atoms, 432 k-points, spin-polarised): 3.2 min (3,456-point k-mesh for the non-self-consistent bands) and 6.6 min (11,664-point k-mesh for the non-self-consistent bands) on 4 vCPUs (Intel Xeon).", "Together these used 41 vCPU-minutes."]}}